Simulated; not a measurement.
{"formula": "ScNbPt2Sn2", "space_group": "Pmn2_1", "property": "elastic stiffness", "method": {"name": "r²SCAN, from the stresses under strains of about 1% with the atoms relaxed, at 0 K", "program": "dft", "known_error": "In our tests of r²SCAN on semiconductors and insulators without moments, the bulk modulus was typically 6% from the measured one (167 crystals), and the shear modulus 4%, mostly too high (57)."}, "notes": ["The constants are the independent ones, in Voigt's notation, with x along a and y in the plane of a and b.", "The first three moduli are a polycrystal's, as Hill's means of Reuss's and Voigt's bounds, and they give the sound speeds and the Debye temperature. The hydrostatic bulk modulus is a single crystal's, in the limit of zero pressure. The minimum conductivity is Cahill's estimate of what vibrations alone would carry in the same solid fully disordered, at high temperature, and isn't the crystal's.", "An elastically stable crystal can still have unstable vibrations.", "The values leave out spin–orbit coupling.", "The remaining notes are on the crystal's structure and ground state.", "In an intermetallic compound, boride, carbide or silicide of a transition metal, the gap in r²SCAN can be too wide as well as too narrow."], "caution": "The crystal's structure or ground state is in some doubt; see the notes after the results.", "values": {"bulk_modulus_GPa": 144, "shear_modulus_GPa": 66.0, "young_modulus_GPa": 172, "poisson_ratio": 0.3, "elastically_stable": true, "elastic_constants_GPa": {"C11": 237, "C12": 88.2, "C13": 107, "C22": 234, "C23": 106, "C33": 218, "C44": 74.6, "C55": 74.5, "C66": 55.2}, "density_g_per_cm3": 10.2, "hydrostatic_bulk_modulus_GPa": 144, "bulk_modulus_bounds_GPa": [144, 144], "shear_modulus_bounds_GPa": [65.3, 66.7], "universal_anisotropy_index": 0.11, "bulk_over_shear_modulus": 2.18, "young_moduli_along_x_y_z_GPa": [177, 175, 148], "linear_compressibilities_along_x_y_z_per_TPa": [2.29, 2.36, 2.31], "longitudinal_sound_speed_km_per_s": 4.77, "transverse_sound_speed_km_per_s": 2.55, "mean_sound_speed_km_per_s": 2.85, "debye_temperature_K": 308, "minimum_lattice_thermal_conductivity_W_per_m_K": 0.73}, "structure": {"cell": {"a": 4.45, "b": 8.914, "c": 6.298}, "sites": [["Sc", "2a", 0, 0.1229, 0], ["Nb", "2a", 0, 0.6254, 0.009], ["Pt", "2a", 0, 0.3842, 0.2664], ["Pt", "2a", 0, 0.865, 0.2437], ["Sn", "2a", 0, 0.1219, 0.4953], ["Sn", "2a", 0, 0.6292, 0.5146]], "relaxed_in": "r²SCAN", "starting_structure": "a calculated one from the Open Quantum Materials Database"}, "ground_state": {"method": "r²SCAN", "program": "dft", "energy_above_hull_meV_per_atom": 14, "magnetic_order": "none"}, "notes_on_the_results": {"notes": ["The remaining notes are on the crystal's structure and ground state.", "The crystal lies 14 meV per atom above another structure of this formula, one from our own calculations in space group I-42d."]}, "run_times": {"this_property": ["r²SCAN relaxation in a fixed cell for the elastic constants, 6 runs (12 atoms, 210 k-points): from 37 s (4 steps) to 43 s (5 steps) on 16 vCPUs (AMD EPYC), summing to 4.0 min."]}}